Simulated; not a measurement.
{"formula": "K3WCl2F6", "space_group": "P-3m1", "property": "band gap", "method": {"name": "HSE06, without phonons or spin–orbit coupling", "program": "dft", "known_error": "In our one test on a magnet of a 4d or 5d metal HSE06's gap was about 2 eV wider than the measured one, and in 44 magnetic insulators of 3d metals it missed by 0.7 eV on average."}, "notes": ["Whether the gap is direct is judged in the zone of the magnetic cell, which is twice as large as the crystal's primitive cell and folds its bands.", "Spin–orbit coupling, which is left out, may change this gap.", "An atomic sphere holds only a third to three quarters of a 4d or 5d ion's spin.", "The remaining notes are on the crystal's structure and ground state.", "The gap in r²SCAN+U may be too narrow, but a U on Mo or W can also open a gap in a crystal that is really a metal.", "The magnetic orders were compared without spin–orbit coupling, which is strong on W, and can change which is lowest.", "r²SCAN+U can choose the wrong magnetic order, or give one to a crystal that really has none.", "A U can give moments to a compound with one d electron that really has none, as it does the metal SrVO₃, and VO₂, whose ions really pair."], "structure": {"cell": {"a": 8.029, "c": 4.304}, "sites": [["K", "3e", 0.5, 0, 0], ["W", "1b", 0, 0, 0.5], ["Cl", "2d", "1/3", "2/3", 0.4738], ["F", "6i", 0.1157, 0.8843, 0.7364]], "relaxed_in": "r²SCAN+U (U = 3 eV on W)", "starting_structure": "a calculated one from the Alexandria database"}, "values": {"band_gap_eV": 2.21, "gap_type": "direct", "least_direct_gap_eV": 2.21, "band_gap_with_spin_orbit_eV": null, "sizes_of_the_largest_moments_within_atomic_spheres_μB": {"W": 0.44}}, "ground_state": {"method": "r²SCAN+U", "program": "dft", "energy_above_hull_meV_per_atom": 34, "band_gap_eV": 2.17, "band_gap_with_spin_orbit_eV": 2.03, "magnetic_order": "antiferromagnetic"}, "notes_on_the_results": {"notes": ["HSE06 with spin–orbit coupling isn't set up here for magnets. The change that the coupling makes in r²SCAN+U would leave a gap of 2.08 eV, but what it does to this partly filled shell there needn't hold in HSE06.", "The remaining notes are on the crystal's structure and ground state.", "The crystal's relaxation began in space group C2/m with 12 atoms in the primitive cell, and ended within 0.03 Å of the higher symmetry of space group P-3m1."]}, "run_times": {"this_property": ["HSE06 single point with band energies, 2 runs (24 atoms, 16 k-points, bands at 4 k-points, spin-polarised): 1.8 to 3.0 min each on 16 vCPUs (Intel Xeon).", "PBEsol+U single point, 2 runs (24 atoms, 6 k-points, spin-polarised): 18 s each on 4 vCPUs (Intel Xeon).", "PBEsol+U search for the lowest filling of the orbitals (24 atoms, 6 k-points, spin-polarised, light settings): 2.0 min on 4 vCPUs (Intel Xeon).", "Together these used 86 vCPU-minutes."]}}